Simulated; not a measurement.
{"formula": "TlCaF5", "space_group": "C2/c", "property": "band gap", "method": {"name": "HSE06, without phonons or spin–orbit coupling, but for the values that name the coupling", "program": "dft"}, "notes": ["The change that spin–orbit coupling makes to the gap is from HSE06 made self-consistent with it."], "values": {"band_gap_eV": 5.32, "gap_type": "direct", "valence_top_at": "Γ", "conduction_bottom_at": "Γ", "least_direct_gap_eV": 5.32, "band_gap_with_spin_orbit_eV": 5.3, "least_direct_gap_with_spin_orbit_eV": 5.3}, "structure": {"cell": {"a": 9.251, "b": 7.006, "c": 7.896, "beta": 112.83}, "sites": [["Tl", "4e", 0, 0.4588, 0.25], ["Ca", "4a", 0, 0, 0], ["F", "4e", 0, 0.1397, 0.25], ["F", "8f", 0.0169, 0.3188, 0.9567], ["F", "8f", 0.2429, 0.4515, 0.3538]], "relaxed_in": "r²SCAN", "starting_structure": "a calculated one from the Alexandria database"}, "ground_state": {"method": "r²SCAN", "program": "dft", "energy_above_hull_meV_per_atom": 63, "band_gap_eV": 4.04, "band_gap_with_spin_orbit_eV": 4.02, "magnetic_order": "none"}, "notes_on_the_results": {"notes": ["The remaining notes are on the crystal's structure and ground state.", "Another structure of this formula, one built by analogy in space group P2_1/c, lies 7 meV per atom below the crystal."], "on_the_method": {"known_error": "In our tests on ten ionic halides to which it gave 4 to 6 eV, HSE06 was 1.1 to 2.6 eV narrower than the measured band gap."}}, "run_times": {"this_property": ["HSE06 single point with band energies (14 atoms, 30 k-points, bands at 6 k-points): 22 s on 16 vCPUs (Intel Xeon).", "HSE06 single point (14 atoms, 18 k-points): 10 s on 16 vCPUs (Intel Xeon).", "HSE06+SOC single point (14 atoms, 18 k-points): 35 s on 16 vCPUs (AMD EPYC).", "Together these used 18 vCPU-minutes."]}}